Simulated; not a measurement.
{"formula": "Ra2CoF6", "space_group": "I4/mmm", "property": "refractive index and optical absorption", "method": {"name": "r²SCAN+U by independent particles, moved to HSE06's gap, without excitons, local fields, phonons or spin–orbit coupling", "program": "dft", "known_error": "We have no test on magnets, and in our tests on 54 other crystals with direct gaps over 1.2 eV, it missed the refractive index measured below the gap by 3% on average."}, "notes": ["In a magnet one shift for all transitions is crude, and those within an ion's own shell, which colour many such crystals, are missing.", "The onsets share the error of HSE06's gap. In our tests on 44 magnetic insulators of 3d metals, HSE06 missed the measured gap, mostly an edge of absorption, by 0.7 eV on average, and was usually too wide.", "The remaining notes are on the crystal's structure and ground state.", "Nearly all the compounds of Ra from which the hull is built are copies of like elements' compounds, so a missing competing phase is likelier than usual.", "In our tests on five chlorides and bromides, the gap in r²SCAN with a U was up to 1.5 eV too narrow. We have tested no fluoride, whose gap may be several eV too narrow.", "r²SCAN+U can choose the wrong magnetic order, or give one to a crystal that really has none."], "caution": "Some of these results are doubtful; see the notes after them.", "values": {"refractive_index_at_long_wavelengths": 1.6, "electronic_permittivity": 2.56, "refractive_index_at_589_nm": 1.61, "birefringence_at_long_wavelengths": 0.002, "birefringence_at_589_nm": 0.002, "abbe_number": 83, "onset_of_direct_absorption_at_1_per_μm_eV": 6.87, "onset_above_band_gap_eV": 1.82, "onset_of_direct_absorption_at_10_per_μm_eV": 6.93, "direct_absorption_at_589_nm_per_μm": 0, "efficiency_of_an_ideal_solar_cell_0.5_μm_thick_by_direct_absorption_percent": 0.0}, "structure": {"cell": {"a": 4.186, "c": 16.465}, "sites": [["Ra", "4e", 0, 0, 0.3516], ["Co", "2a", 0, 0, 0], ["F", "4c", 0, 0.5, 0], ["F", "4d", 0, 0.5, 0.25], ["F", "4e", 0, 0, 0.119]], "relaxed_in": "r²SCAN+U (U = 2.3 eV on Co)", "starting_structure": "a calculated one, made by putting other elements into a structure from the Materials Project or the Crystallography Open Database, with its cell estimated from like compounds, by learned potentials and a fit to DFT's volumes"}, "ground_state": {"method": "r²SCAN+U", "program": "dft", "energy_above_hull_meV_per_atom": 0, "magnetic_order": "antiferromagnetic"}, "notes_on_the_results": {"notes": ["Every transition is moved up by 1.20 eV, which makes the least direct gap 5.04 eV, as in HSE06. That is also its band gap.", "The transition across r²SCAN+U's least direct gap is forbidden or nearly so: its Kane energy 2|p|²/m is under 0.01 eV. No transition at that point up to 3.0 eV higher has a mean Kane energy of 1 eV.", "Direct absorption that is under 1 per μm, but can still matter in a thick piece, begins at the least direct gap of 5.04 eV.", "Some polarisation reaches 1 per μm at 6.35 eV, but from 6.67 to 6.85 eV none does, and only at 7.20 eV do they all. By axis, it is first reached at 6.86 eV across c and 7.20 eV along c. In between, the strongest absorption falls back to 0.16 per μm, at 6.82 eV.", "Up to 12 eV, the mean ε₂, smoothed by 0.1 eV, has peaks of 0.45 at 7.0 eV, 0.67 at 7.9 eV and 0.90 at 9.3 eV.", "A weaker band lies below the main absorption, and the onset at 1 per μm may be either's."]}, "run_times": {"this_property": ["HSE06 single point with band energies (18 atoms, 24 k-points, bands at 5 k-points, spin-polarised): 21 s on 32 vCPUs (AMD EPYC).", "r²SCAN+U single point with independent-particle optics, 2 runs (18 atoms, 150 k-points, spin-polarised): 48 s (1 k-point for the optics, 64 empty bands) and 42 min (90 empty bands, k·p interpolation between the k-points) on 16 vCPUs.", "Together these used 12 vCPU-hours."]}}